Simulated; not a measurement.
{"formula": "NbV7Mo4", "space_group": "P-1", "property": "electric field gradients and quadrupole couplings", "method": {"name": "r²SCAN", "program": "dft", "known_error": "In our tests on 74 crystals, 83 quadrupole couplings of various elements lay typically 10% from the measured ones, and within 25% four times in five, though small ones can be far off."}, "notes": ["The gradients are for atoms at rest. Vzz is the tensor's principal value of largest size. A coupling is the size of eQVzz/h, for the isotope's tabulated quadrupole moment Q (Stone, IAEA, INDC(NDS)-0833, 2021). A site's number counts its element's sites in the structure's order."], "caution": "Some of these results are doubtful; see the notes after them.", "structure": {"cell": {"a": 2.727, "b": 5.003, "c": 12.919, "alpha": 88.38, "beta": 89.24, "gamma": 79.04}, "sites": [["Nb", "1a", 0, 0, 0], ["V", "1e", 0.5, 0.5, 0], ["V", "2i", 0.0058, 0.0034, 0.3386], ["V", "2i", 0.2572, 0.247, 0.8261], ["V", "2i", 0.2607, 0.2451, 0.4992], ["Mo", "2i", 0.2494, 0.2553, 0.1721], ["Mo", "2i", 0.4965, 0.5073, 0.3392]], "relaxed_in": "r²SCAN", "starting_structure": "a calculated one from the Alexandria database"}, "values": {"sites": {"Nb": {"Vzz_1e21_V_per_m2": -4.68, "asymmetry": 0.86, "Vzz_axis": "towards a neighbouring Mo", "isotope": "93Nb", "quadrupole_coupling_size_MHz": 36.2, "highest_NQR_line_MHz": 5.66}, "V1": {"Vzz_1e21_V_per_m2": 1.33, "asymmetry": 0.37, "isotope": "51V", "quadrupole_coupling_size_MHz": 1.67, "highest_NQR_line_MHz": 0.353}, "V2": {"Vzz_1e21_V_per_m2": -0.32, "asymmetry": 0.65, "isotope": "51V", "quadrupole_coupling_size_MHz": 0.402, "highest_NQR_line_MHz": 0.082}, "V3": {"Vzz_1e21_V_per_m2": 0.47, "asymmetry": 0.57, "isotope": "51V", "quadrupole_coupling_size_MHz": 0.586, "highest_NQR_line_MHz": 0.121}, "V4": {"Vzz_1e21_V_per_m2": 0.25, "asymmetry": 0.52, "isotope": "51V", "quadrupole_coupling_size_MHz": 0.309, "highest_NQR_line_MHz": 0.064}, "Mo1": {"Vzz_1e21_V_per_m2": 3.09, "asymmetry": 0.77, "isotope": "95Mo", "quadrupole_coupling_size_MHz": 1.65, "highest_NQR_line_MHz": 0.452}, "Mo2": {"Vzz_1e21_V_per_m2": 3.61, "asymmetry": 0.9, "isotope": "95Mo", "quadrupole_coupling_size_MHz": 1.92, "highest_NQR_line_MHz": 0.516}}}, "ground_state": {"method": "r²SCAN", "program": "dft", "energy_above_hull_meV_per_atom": 53, "magnetic_order": "none"}, "notes_on_the_results": {"notes": ["By Löwdin's projections, Nb's d orbitals hold 4.54 electrons, and dxy + dx²−y² − (dxz + dyz)/2 − dz² is +0.09, with z along the axis of Vzz. These counts move charge from anions to cations, so they compare only between sites with like neighbours, and to about 0.03 electron. A positive imbalance makes Vzz more positive, but uneven p orbitals, which aren't counted, often outweigh it.", "At V1, V2, V3, V4, Mo1 and Mo2, a coarser mesh of k-points may change the gradient by up to a quarter, or by 0.04 × 10²¹ V/m² where it is small.", "Where the asymmetry is near 1, Vzz's sign and axis say little."]}, "run_times": {"this_property": ["r²SCAN single point with electric field gradients, 2 runs (12 atoms): 24 s (540 k-points) and 46 s (1,080 k-points) on 16 vCPUs (AMD EPYC).", "r²SCAN single point (12 atoms, 540 k-points): 35 s on 16 vCPUs (AMD EPYC).", "Together these used 28 vCPU-minutes."]}}